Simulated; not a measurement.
{"formula": "Ba4SrMn2O9", "space_group": "P321", "property": "altermagnetism and spin splitting", "method": {"name": "r²SCAN+U (U = 1.7 eV on Mn)", "program": "dft", "known_error": "Its classing of a given order agreed with a second analysis for all 137 antiferromagnets in our tests, and r²SCAN overstated the largest splitting by 40% in the one metal that we set against photoemission (Yang et al., arXiv:2405.12575)."}, "notes": ["These values belong to the calculated collinear order, which may well not be the real one, and another order would have others.", "The remaining notes are on the crystal's structure and ground state.", "In our tests on oxides, the gap in r²SCAN with a U missed measured ones by 0.5 eV on average, and was about as often too wide as too narrow.", "r²SCAN+U can choose the wrong magnetic order, or give one to a crystal that really has none."], "structure": {"cell": {"a": 10.116, "c": 8.438}, "sites": [["Ba", "3e", 0.3612, 0, 0], ["Ba", "3f", 0.3257, 0, 0.5], ["Ba", "6g", 0.0305, 0.6919, 0.7386], ["Sr", "1a", 0, 0, 0], ["Sr", "2d", "1/3", "2/3", 0.2474], ["Mn", "2c", 0, 0, 0.3472], ["Mn", "2d", "1/3", "2/3", 0.591], ["Mn", "2d", "1/3", "2/3", 0.9], ["O", "3f", 0.8567, 0, 0.5], ["O", "6g", 0.007, 0.1628, 0.2221], ["O", "6g", 0.1801, 0.5261, 0.7467], ["O", "6g", 0.1835, 0.6807, 0.0254], ["O", "6g", 0.1833, 0.6769, 0.4681]], "relaxed_in": "r²SCAN+U (U = 1.7 eV on Mn)", "starting_structure": "a guess, made by putting other elements into another crystal's structure, and relaxing or resizing it with learned potentials"}, "values": {"is_altermagnet": true, "largest_spin_moment_within_a_sphere_μB": 2.62, "wave_type": "g", "mean_splitting_in_the_top_1_eV_of_filled_states_eV": 0.006, "mean_splitting_in_the_bottom_1_eV_of_empty_states_eV": 0.003, "largest_splitting_in_those_filled_states_eV": 0.049, "is_clearly_below_other_sorts_of_order": false, "best_other_order_less_best_altermagnet_meV_per_magnetic_atom": 0.5}, "ground_state": {"method": "r²SCAN+U", "program": "dft", "energy_above_hull_meV_per_atom": 0, "magnetic_order": "antiferromagnetic"}, "notes_on_the_results": {"notes": ["In the calculated order, spins are opposed in all of the Mn1–Mn1 pairs at 2.58 Å and in all of the Mn2–Mn3 pairs at 2.61 Å. An element's sites are numbered as they come in the structure. The real crystal's pattern can be another.", "It is an altermagnet, of g-wave type. No translation or inversion takes one spin's atoms to the other's, but a twofold rotation does. So the two spins' bands are split, with a sign that changes across four surfaces through Γ. Of the orders that were searched, the best that isn't an altermagnet lies within 0.5 meV per Mn of it, which is too close to rank. That compares the best order of each sort on the structure and k-points of the search's rougher runs, and so leaves out what each gains by relaxing. An order that alternates from cell to cell is no altermagnet. For each of the 3 distinct ways to double the cell, the one that is most like this order was also run, with no atom moved from this order's own relaxed structure. The lowest of those, which alternates across the (100) planes, lies 0.5 meV per Mn higher. The energy that is given for the best other order counts the lowest of the doubled cells too.", "The splittings leave out spin–orbit coupling, and are between each band and the same band of the other spin at its k-point. A mean splitting is over a mesh of 251 k-points that is skewed to keep off the planes where symmetry allows no splitting. The largest splitting found in the top 1 eV of the filled states is 0.049 eV, between −0.50 and −0.45 eV from the valence top, at a point near k = (0.25, 0.31, 0.3). Bands are paired in order of energy, which understates a splitting where they cross. Here k is in the reciprocal axes of the conventional cell."]}, "run_times": {"this_property": ["r²SCAN+U single point with band energies (48 atoms, 80 k-points, bands at 125 k-points, spin-polarised): 4.9 min on 16 vCPUs (AMD EPYC).", "r²SCAN+U single point, 4 runs (spin-polarised): from 49 s (48 atoms, 48 k-points) to 1.7 min (96 atoms, 24 k-points) on 16 vCPUs (AMD EPYC), summing to 5.2 min.", "Together these used 2.7 vCPU-hours."]}}